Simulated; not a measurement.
{"formula": "Co3NiSi8", "space_group": "Pm-3m", "property": "vacancy", "of": {"defect": "Ni vacancy", "charge": 0}, "method": {"name": "r²SCAN supercell, relaxed in a fixed cell", "program": "dft", "known_error": "In 25 pure metals the vacancy's energy was 0.3 eV from the measured one on average and up to 1.1 eV off; no alloy or metallic compound was checked, and of magnetic compounds only two oxides, whose O vacancies were 0.3 and 0.9 eV too high."}, "notes": ["It is in a supercell of 96 atoms that repeats every 10.6 Å.", "In the compound the chemical potential of Ni is at most its element's, and wherever it is lower, the vacancy costs less by as much."], "structure": {"cell": {"a": 5.324}, "sites": [["Co", "3c", 0, 0.5, 0.5], ["Ni", "1a", 0, 0, 0], ["Si", "8g", 0.2521, 0.2521, 0.2521]], "relaxed_in": "r²SCAN", "starting_structure": "an ordered model of a disordered alloy, made by putting other elements into a structure from the Materials Project or the Crystallography Open Database and relaxing it with the learned potential PET-OMat"}, "values": {"formation_energy_with_its_atom_put_in_its_element_eV": 2.45, "the_same_with_no_atom_moved_eV": 2.63, "element_as": "ferromagnetic fcc Ni (space group Fm-3m)", "change_of_net_moment_muB": 0.0}, "ground_state": {"method": "r²SCAN", "program": "dft", "energy_above_hull_meV_per_atom": 0, "magnetic_order": "none"}, "notes_on_the_results": {"notes": ["Relaxing moves the nearest atoms: 8 Si by 0.06 Å inwards on average.", "The final run's finer k-points raised the vacancy's energy by 0.09 eV, which is included. A learned potential (PET-OMat) gave DFT its first guess, and found no other low minimum by pushing the atoms around this vacancy."]}, "run_times": {"this_property": ["The learned potential PET-OMat, relaxations of a supercell with a vacancy (95 atoms, 1 defect position): 34 s on 16 vCPUs (AMD EPYC).", "r²SCAN relaxation in a fixed cell, 2 runs (3×3×3 k-mesh, 4 steps): 30 s (96 atoms) and 31 s (95 atoms) on 16 vCPUs (AMD EPYC).", "r²SCAN single point, 4 runs (95 atoms): from 16 s (3×3×3 k-mesh) to 57 s (128 k-points) on 16 vCPUs (AMD EPYC), summing to 2.6 min.", "r²SCAN single point, 2 runs (12 atoms): 7 s (6×6×6 k-mesh) and 12 s (1,024 k-points) on 4 vCPUs (AMD EPYC).", "Together these used 68 vCPU-minutes.", "Its runs, timed or not, include those on the perfect crystal, but not any shared ones behind its element's energy."]}}